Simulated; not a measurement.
{"formula": "Hf2Pd2InSb", "space_group": "I-42d", "property": "band gap under pressure", "method": {"name": "r²SCAN, from cells of slightly less and more volume with the shape and atoms relaxed, at 0 K", "program": "dft", "known_error": "In our tests of r²SCAN on nine mostly stiff crystals without moments, the gap's dE/d ln V was on average 1.0 eV from the measured one and its dE/dP 7 meV per GPa, though a soft crystal's error per GPa can be many times that."}, "notes": ["The slopes leave out spin–orbit coupling, which can change them.", "The remaining notes are on the crystal's structure and ground state.", "In an intermetallic compound, boride, carbide or silicide of a transition metal, the gap in r²SCAN can be too wide as well as too narrow."], "caution": "Some of these results are doubtful; see the notes after them.", "values": {"gap_slope_with_pressure_meV_per_GPa": 5.6, "gap_slope_with_log_volume_eV": -0.74, "least_direct_gap_slope_with_log_volume_eV": -0.74, "hydrostatic_bulk_modulus_GPa": 131}, "structure": {"cell": {"a": 6.318, "c": 12.691}, "sites": [["Hf", "8c", 0, 0, 0.2449], ["Pd", "8d", 0.2566, 0.25, 0.125], ["In", "4a", 0, 0, 0], ["Sb", "4b", 0, 0, 0.5]], "relaxed_in": "r²SCAN", "starting_structure": "a calculated one from the Open Quantum Materials Database"}, "ground_state": {"method": "r²SCAN", "program": "dft", "energy_above_hull_meV_per_atom": 0, "band_gap_eV": 0.46, "band_gap_with_spin_orbit_eV": 0.46, "magnetic_order": "none"}, "notes_on_the_results": {"notes": ["With 2% less and more volume (steps of 0.02 in ln V), and the shape and atoms relaxed, the pressure changes by +2.75 and −2.51 GPa, which is a bulk modulus of 131 GPa. Each 1% of volume changes a by 0.33% and c by 0.34%.", "The r²SCAN gap changes by +15 meV when squeezed and by −15 meV when stretched, so dE/d ln V is −0.74 eV and dE/dP is 5.6 meV per GPa.", "The gap stays direct, so the least direct gap has nearly the same slope.", "A slope of under 1 eV in the volume is within the method's error, so even its sign is unsure."]}, "run_times": {"this_property": ["r²SCAN relaxation in a fixed cell, 5 runs (12 atoms, 147 k-points): from 7 s (1 step) to 16 s (4 steps) on 16 vCPUs (AMD EPYC), summing to 58 s.", "r²SCAN single point with band energies, 3 runs (12 atoms, 5×5×5 k-mesh, bands at 31 k-points): 28 to 32 s each on 4 vCPUs (AMD EPYC), summing to 90 s.", "Together these used 21 vCPU-minutes."]}}